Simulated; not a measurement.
{"formula": "Ta3TeI7", "space_group": "P6_3mc", "property": "refractive index and optical absorption", "method": {"name": "r²SCAN+rVV10 by independent particles, moved to HSE06's gap, without excitons, local fields, phonons or spin–orbit coupling", "program": "dft", "known_error": "In our tests on 54 crystals with direct gaps over 1.2 eV, it missed the refractive index measured below the gap by 3% on average, while Abbe numbers were about a quarter too high, and absorption near the edge was often only half the measured."}, "notes": ["Local fields would lower the index and the absorption most for light polarised perpendicular to its layers. In our tests on four layered semiconductors, that index less the one within the layers was 0.2 to 0.6 too high, so a large birefringence may be half the real one, and a small one many times too small or of the wrong sign. If p, d or f levels of Te and I form a band edge, spin–orbit coupling mixes them, which can brighten a weak or forbidden transition, though not one that parity forbids.", "The onsets share the error of HSE06's gap. We have no test on such crystals, and in our tests on other compounds of early transition metals HSE06 was usually wider than the measured gap, mostly an edge of absorption, by 0.4 to 1.0 eV."], "caution": "Some of these results are doubtful; see the notes after them.", "values": {"refractive_index_at_long_wavelengths": 2.87, "electronic_permittivity": 8.25, "refractive_index_at_589_nm": 2.87, "refractive_index_at_589_nm_by_polarisation": {"across c": 3.06, "along c": 2.81}, "birefringence_at_long_wavelengths": 0.211, "birefringence_at_589_nm": 0.249, "abbe_number": null, "onset_of_direct_absorption_at_1_per_μm_eV": 1.3, "onset_above_band_gap_eV": 0.09, "onset_of_direct_absorption_at_10_per_μm_eV": 2.02, "direct_absorption_at_589_nm_per_μm": 15, "efficiency_of_an_ideal_solar_cell_0.5_μm_thick_by_direct_absorption_percent": 30.7}, "structure": {"cell": {"a": 7.62, "c": 14.027}, "sites": [["Ta", "6c", 0.1303, 0.8697, 0], ["Te", "2a", 0, 0, 0.1492], ["I", "2b", "1/3", "2/3", 0.8954], ["I", "6c", 0.1692, 0.8308, 0.3686], ["I", "6c", 0.4984, 0.5016, 0.6092]], "relaxed_in": "r²SCAN+rVV10", "starting_structure": "a calculated one from the Materials Project"}, "ground_state": {"method": "r²SCAN+rVV10", "program": "dft", "energy_above_hull_meV_per_atom": 0, "magnetic_order": "none"}, "notes_on_the_results": {"notes": ["Every transition is moved up by 0.50 eV, which makes the least direct gap 1.21 eV, as in HSE06. That is also its band gap.", "The transition across r²SCAN+rVV10's least direct gap, at Γ, is weak: its Kane energy 2|p|²/m is 0.05 eV, as a mean over polarisations (0.07 across c and 0.00 along c). That is summed over the 2 transitions within about 0.03 eV of the lowest. The first transition at that point whose mean Kane energy is 1 eV or more lies 1.95 eV higher.", "The polarisations' onsets lie close together: their spread, from where one reaches 1 per μm to where all do, is 0.06 eV.", "Up to 8 eV, the mean ε₂, smoothed by 0.1 eV, has peaks of 2.6 at 1.7 eV, 3.6 at 2.5 eV, 9.5 at 3.7 eV and 7.9 at 5.7 eV.", "Light of 589 nm lies above the direct gap, so the index there is the real part of a complex one, which we haven't tested and which can change fast with the wavelength. The mean index rises by 0.0506 from 656 to 486 nm, for an Abbe number of 36.8, which doesn't count, since the crystal absorbs at or near those wavelengths.", "Sunlight (AM1.5G) offers 39.4 mA/cm² above the band gap of 1.21 eV, of which a film 500 nm thick on a mirror, with no reflection at its front, absorbs 36.4. With only the radiative loss of a perfect absorber with that gap, a film's efficiency would be 30.7%.", "Spin–orbit coupling, which is left out, narrows the least direct gap by 0.09 eV, and may move the onsets by as much.", "The remaining notes are on the crystal's structure and ground state.", "At its size, the gap in r²SCAN+rVV10 is typically 20 to 40% too narrow, by our tests, and can be under half the real one."]}, "run_times": {"this_property": ["HSE06 single point with band energies (22 atoms, 32 k-points, bands at 3 k-points): 1.9 min on 32 vCPUs (Intel Xeon).", "r²SCAN+rVV10 single point with independent-particle optics (22 atoms, 75 k-points, 326 bands, k·p interpolation between the k-points): 70 s on 16 vCPUs (AMD EPYC).", "r²SCAN+rVV10 single point with independent-particle optics (22 atoms, 75 k-points, 1 k-point for the optics, 66 empty bands): 37 s on 16 vCPUs (AMD EPYC).", "Together these used 88 vCPU-minutes."]}}